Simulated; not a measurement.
{"formula": "C4H6N4O", "space_group": "P2_1/c", "property": "effective masses", "method": {"name": "r²SCAN+rVV10 without spin–orbit coupling or phonons, as the bare bands' conductivity masses, averaged over each edge's carriers at 300 K", "program": "The DFT code and BoltzTraP2 26.3.1"}, "notes": ["A carrier's mass is the harmonic mean over directions.", "The distance to the next band is the least at one k-point, among the states within 0.1 eV of the edge.", "Coordinates of k are in the reciprocal axes of the conventional cell.", "The remaining notes are on the crystal's structure and ground state.", "In a crystal of molecules, the gap in r²SCAN+rVV10 was typically 35 to 45% narrower than by G₀W₀ in our tests."], "caution": "The crystal's structure or ground state is in some doubt; see the notes after the results.", "values": {"electron_mass_mₑ": 13, "electron_masses_by_direction_mₑ": {"at 3° from a": 10, "at 3° from the normal to the ab plane": 13, "along b": 14}, "electron_density_of_states_mass_mₑ": 13, "effective_density_of_conduction_states_at_300_K_per_cm3": 1.2e+21, "conduction_bottom_at": "Γ", "distance_to_the_next_conduction_band_eV": 0.0, "hole_mass_mₑ": 8.4, "hole_masses_by_direction_mₑ": {"at 3° from a": 4.9, "along b": 11, "at 3° from the normal to the ab plane": 17}, "hole_density_of_states_mass_mₑ": 7.6, "effective_density_of_valence_states_at_300_K_per_cm3": 5.2e+20, "valence_top_at": "zone-boundary point k = (0.5, 0, 0)", "distance_to_the_next_valence_band_eV": 0.0}, "structure": {"cell": {"a": 5.002, "b": 13.117, "c": 8.495, "beta": 96.86}, "sites": [["C", "4e", 0.0549, 0.1072, 0.3567], ["C", "4e", 0.1405, 0.148, 0.5048], ["C", "4e", 0.1701, 0.6514, 0.242], ["C", "4e", 0.2056, 0.0297, 0.2967], ["H", "4e", 0.0728, 0.1118, 1.0029], ["H", "4e", 0.2134, 0.1328, 0.8335], ["H", "4e", 0.2384, 0.0184, 0.9198], ["H", "4e", 0.2648, 0.751, 0.0697], ["H", "4e", 0.4127, 0.1157, 0.0078], ["H", "4e", 0.461, 0.7405, 0.7528], ["O", "4e", 0.2291, 0.6233, 0.3854], ["N", "4e", 0.2071, 0.1869, 0.6266], ["N", "4e", 0.2339, 0.0958, 0.9417], ["N", "4e", 0.3149, 0.7233, 0.1804], ["N", "4e", 0.3252, 0.5343, 0.741]], "relaxed_in": "r²SCAN+rVV10", "starting_structure": "a measured one from the Crystallography Open Database"}, "ground_state": {"method": "r²SCAN+rVV10", "program": "dft", "energy_above_hull_meV_per_atom": 158, "magnetic_order": "none"}, "notes_on_the_results": {"notes": ["Two bands meet at the conduction bottom, to within 5 meV.", "The remaining notes are on the crystal's structure and ground state.", "Another structure of this formula, a measured one (COD 2018079) in space group P2_1/c too, made of separate C₄H₆ON₄ molecules, lies 97 meV per atom below the crystal."], "on_the_method": {"known_error": "We have no test on crystals of molecules or on bands as narrow as its electrons' and holes', whose masses depend strongly on the functional, and whose real carriers often hop as small polarons."}}, "run_times": {"this_property": ["r²SCAN+rVV10 single point with band energies, 6 runs (60 atoms, 20 k-points): from 7 s (bands at 1 k-point) to 66 s (bands at 320 k-points) on 16 vCPUs (Intel Xeon), summing to 3.5 min.", "BoltzTraP2, band interpolation and Boltzmann transport (60 atoms, 12 bands, 287 irreducible k-points): 4 s on 4 vCPUs (AMD EPYC).", "Together these used 57 vCPU-minutes."]}}